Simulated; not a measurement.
{"step": "Al(CH3)2* → Al(CH3)* + CH3*", "face": "Ni(111)", "about": "Part of a network of reactions for the thermal atomic layer deposition of Ni on itself. The slab was cut from the crystal at rev-vdW-DF2's lattice (a = 3.497 Å), and is 6.1 Å thick, with its lowest 50% of atoms held. It's a magnet in rev-vdW-DF2, with up to 0.7 μB on an atom, and the learned potentials that proposed its structures take no spin. In rev-vdW-DF2's tests of this slab with Cl, CO and an adatom, a finer k-mesh than the energies' moved an energy of adsorption by up to 0.01 eV (0.8%), a wider cell (where the site was the same) by 0.007 eV (0.4%), and more held layers by 0.01 eV (0.6%), where the percentages are of those energies' mean size. r²SCAN+rVV10 makes the clean slab a stronger magnet than rev-vdW-DF2 does (0.81 μB an atom against 0.65), and can stand apart on it: counted from CH₄ and H₂, it puts a C atom 0.48 eV higher, against at most 0.13 on the pure metals without spin.", "method": "Plane-wave PAW DFT in our DFT code. rev-vdW-DF2 made the structures and vibrations, from starts that learned potentials proposed, and r²SCAN+rVV10, optB88-vdW and RPBE are single points on those structures. optB88-vdW is close kin to rev-vdW-DF2, so their agreement shows little, and RPBE has no dispersion, so it binds large fragments too weakly. A star marks what is adsorbed. Each fragment is alone in its cell on a clean face, where a film that grows is crowded and rough. Energies are electronic, with no zero-point energy unless they say so. The slab is Ni64, with its lowest 32 atoms held, in a cell of 0.85 nm² by 22.5 Å, with a dipole correction. Its k-mesh is 2×2 shifted for structures and 3×3 shifted for energies, which are extrapolated from a Gaussian smearing of 0.2 eV. Each energy had a search for lower electronic states. rev-vdW-DF2's also tested for a magnet, and the other methods have spin only where it found one. Wavenumbers are with the slab held still, so by the reduced mass the stretch of a bond to one of its atoms is too low, by up to about half where that atom is much the lighter. Reactants and products are each at their lowest found, and apart, from runs that aren't among those timed here. Atoms count as bonded within 1.22 times the sum of their covalent radii plus 0.1 Å, and hollows of different stacking aren't told apart.", "search": "The learned potential PET-MAD began 18 scans and 40 guesses with the bonds half made, and refined the lowest. DFT tried 1 of the lowest paths, and a lower one may exist. Moves between sites and conformers are taken to be faster than the step. One calculator jumped between all these structures, which is the likely cause of any warning on its trajectory's energy.", "known_errors": ["Against 15 barriers of small molecules on Ru, Rh, Ir and NiAl, derived from measurements (three are those of functionals that match molecular beams, one of them RPBE), the mean absolute error was 0.41 eV (46% of the mean size) in rev-vdW-DF2, 0.50 (55%) in r²SCAN+rVV10, 0.35 (39%) in optB88-vdW and 0.16 (18%) in RPBE. On average rev-vdW-DF2 put the 7 from the gas 0.56 eV (77%) too low, the 5 splittings on the surface 0.29 eV (31%) too low and the 3 recombinations 0.28 eV (22%) too high. In rev-vdW-DF2, 29 differences between them of over 0.2 eV (0.87 on average) were 58% off, and 86% had the right sign. So rev-vdW-DF2 missed our pass mark (0.2 eV and 25%, with differences under 50% off and 85% right in sign). RPBE met it. Trends between faces are barely tested. No measured case had a halogen, a precursor or a large ligand, or was on Mo or a silicide.", "In all 26 whole reactions that were checked against tabulated enthalpies (of metal halides, carbonyls and RuO₄), all four methods put the way from the gaseous precursor to the film too far uphill, by a mean 1.6 to 1.9 eV a molecule (47% to 57% of the mean size). Their spread doesn't show this error, and how it's shared among the steps is unknown.", "A random 162 steps were searched again on PET-MAD alone, about three times as hard and from another seed. In rev-vdW-DF2 its top was over 0.1 eV lower (about 14% of a typical barrier) in 24, and that much higher in 11. Only 10 of the lower ones were converged saddles that lead to the products, and those were at most 0.5 eV lower.", "As a test of the program alone, VASP made r²SCAN+rVV10 single points on the same structures for 1099 steps of smaller fragments without spin. Its barriers differed from our DFT code's by a mean 0.004 eV (0.6% of their mean size), and by at most 0.03."], "outcome": "The top is a saddle that was converged on DFT's forces, with a negative curvature along its mode. DFT relaxations from its two sides gave the structures before and after it. Those could stop at 0.05 eV/Å, so either may be a shelf and no true minimum.", "top_above_the_reactants_eV": {"rev-vdW-DF2": 0.02, "r²SCAN+rVV10": 0.02, "optB88-vdW": 0.03, "RPBE": 0.05, "range": "0.03 eV, of values near zero (0.01 eV without RPBE)"}, "reaction_energy_eV": {"rev-vdW-DF2": -0.48, "r²SCAN+rVV10": -0.5, "optB88-vdW": -0.39, "RPBE": -0.34, "range": "0.16 eV, 37% of their mean size (0.11 eV without RPBE)", "signs": "agree"}, "rates": {"about": "By transition-state theory, at kT/h over the highest in free energy of the top and the two sides, with no tunnelling, diffusion or count of equivalent paths. Where two fragments meet, a constant is per site, and is to be multiplied by both coverages. The adsorbate's atoms vibrate harmonically on a rigid slab, with imaginary modes and those under 50 cm⁻¹ raised to that, which understates the entropy of what is loosely bound.", "°C": [200, 300, 400], "forward": {"rev-vdW-DF2_zero_point_change_to_the_top_eV": -0.01, "rev-vdW-DF2_prefactor_over_the_top_at_300_°C_per_s": "2.3e+12", "log10_rate_constant_per_s": {"rev-vdW-DF2": [12.2, 12.3, 12.3], "r²SCAN+rVV10": [12.2, 12.2, 12.2], "optB88-vdW": [12.1, 12.2, 12.2], "RPBE": [11.9, 12.0, 12.1], "range": [0.3, 0.3, 0.2], "range_without_RPBE": [0.1, 0.1, 0.1]}}, "backward": {"rev-vdW-DF2_zero_point_change_to_the_top_eV": 0.03, "rev-vdW-DF2_prefactor_over_the_top_at_300_°C_per_s": "4.8e+12", "log10_rate_constant_per_s": {"rev-vdW-DF2": [7.1, 8.1, 8.8], "r²SCAN+rVV10": [6.8, 7.9, 8.6], "optB88-vdW": [7.9, 8.7, 9.3], "RPBE": [8.3, 9.1, 9.6], "range": [1.5, 1.2, 1.0], "range_without_RPBE": [1.1, 0.8, 0.7]}}}, "in_rev-vdW-DF2": {"apart": {"Al(CH3)2*": "Al to 3 Ni; C to 1 Ni", "Al(CH3)*": "Al to 3 Ni", "CH3*": "C to 3 Ni"}, "along_the_path": {"before": {"eV_against_the_top_on_the_structures_mesh": -0.01, "parting_Al1–C6_Å": 2.2, "bonded": "Al to 3 Ni; C to 1 Ni"}, "top": {"eV_against_the_top_on_the_structures_mesh": 0.0, "parting_Al1–C6_Å": 2.42, "bonded": "Al to 3 Ni; C to 1 Ni"}, "after": {"eV_against_the_top_on_the_structures_mesh": -0.43, "parting_Al1–C6_Å": 4.38, "bonded": "Al to 3 Ni; C to 3 Ni"}}, "at_the_top": {"bonds_to_the_slab_Å": {"Al1–Ni(s)": [2.34, 2.34, 2.4], "C6–Ni(s)": [2.02]}, "own_bonds_Å": {"Al1–C2": 1.96, "C2–H3": 1.1, "C2–H4": 1.1, "C2–H5": 1.1, "Al1–C6": 2.42, "C6–H7": 1.11, "C6–H8": 1.11, "C6–H9": 1.1}, "bader_charge_e": 0.91, "bader_charges_e": {"Al1": 1.95, "C2": -0.72, "H3": 0.01, "H4": 0.01, "H5": 0.02, "C6": -0.39, "H7": -0.0, "H8": 0.02, "H9": 0.02}, "work_function_eV": {"clean": 5.33, "with_it": 4.66}, "d_band_centre_of_the_bonded_atoms_when_clean_eV": -1.46, "moment_of_the_cell_μB": {"clean": 41.45, "with_it": 40.27}, "largest_move_of_a_slab_atom_Å": 0.24, "wavenumbers_cm-1": "70i 73 85 99 107 130 149 186 264 396 578 627 646 662 669 1168 1183 1365 1374 1393 1402 2800 2891 2938 2968 3013 3024", "structure_Å": "Al1 0.00 0.00 1.89; C2 -0.08 -0.50 3.77; H3 0.87 -0.29 4.29; H4 -0.88 0.05 4.29; H5 -0.29 -1.58 3.86; C6 0.26 2.39 2.14; H7 1.03 1.92 2.79; H8 0.61 3.44 2.07; H9 -0.70 2.44 2.70; Ni(s) -1.27 -0.43 -0.03; Ni(s) 1.28 -0.44 -0.02; Ni(s) 0.02 1.75 0.24"}}, "run_times": ["a search for a fragment's poses with the learned potential PET-MAD (73 atoms): 630 s on 16 vCPUs (AMD EPYC).", "a search for a step's saddles with the learned potential PET-MAD (73 atoms): 871 s on 16 vCPUs (Intel Xeon).", "rev-vdW-DF2 search for a saddle and its ends in our DFT code, with the learned potential PET-MAD choosing the steps (73 atoms): 6,417 s on 16 vCPUs (Intel Xeon).", "rev-vdW-DF2 relaxation of a slab in our DFT code (64 atoms): 78 s on 16 vCPUs (AMD EPYC).", "rev-vdW-DF2 single point on a slab in our DFT code, with a search for lower electronic states, 3 runs (64 to 73 atoms): 145 to 307 s each on 16 vCPUs (AMD EPYC, Intel Xeon).", "r²SCAN+rVV10 single point on a slab in our DFT code, with a search for lower electronic states, 2 runs (64 to 73 atoms): 523 to 550 s each on 16 vCPUs (AMD EPYC, Intel Xeon).", "optB88-vdW single point on a slab in our DFT code, with a search for lower electronic states, 2 runs (64 to 73 atoms): 158 to 190 s each on 16 vCPUs (AMD EPYC, Intel Xeon).", "RPBE single point on a slab in our DFT code, with a search for lower electronic states, 2 runs (64 to 73 atoms): 140 to 316 s each on 16 vCPUs (AMD EPYC, Intel Xeon).", "rev-vdW-DF2 force constants of an adsorbate by finite differences in our DFT code, 2 runs (73 atoms): 845 to 909 s each on 16 vCPUs (Intel Xeon)."]}